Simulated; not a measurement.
{"formula": "PtRhO2", "space_group": "R-3m", "property": "optical response and colour of a metal", "method": {"name": "r²SCAN", "program": "dft", "known_error": "In our tests on 21 metals, its reflectance near 633 nm missed the measured one by 4 percentage points in the median, but by 19 to 28 in copper, TiN and AuAl₂, and in an earlier test by 38 in VN."}, "notes": ["The spectrum is that of independent particles, without local fields or spin–orbit coupling. The free electrons' damping isn't calculated, but taken as 0.1 eV. The transitions between bands are smeared by 0.1 eV, and their lifetimes, which would smooth peaks and dips, are left out.", "A reflectance is a flat surface's at normal incidence, and the colour is that of its mirror reflection in daylight. They and ε are means over polarisations. The film is free-standing and has that mean ε, and the sunlight is AM1.5G. The sphere is far smaller than the wavelength, and a value for a range is a mean over photon energy. The dip is the lowest clear local minimum from 390 to 750 nm, and its place is only rough.", "Correlation, which makes the electrons of a narrow d band heavier, is left out, so the real plasma energies are probably lower.", "The lowest plasmon is taken as the first energy at which ε₁ rises through zero with an ε₂ under 2, or under 5 if that zero is sharp. The strongest peak of energy loss can lie far higher. Over 8 eV ε₁ often grazes zero, so the plasmon can be many eV wide, and another zero could have counted. Its energy hasn't been tested against measurement."], "structure": {"cell": {"a": 3.001, "c": 18.271}, "sites": [["Pt", "3a", 0, 0, 0], ["Rh", "3b", 0, 0, 0.5], ["O", "6c", 0, 0, 0.1092]], "relaxed_in": "r²SCAN", "starting_structure": "a calculated one from the Alexandria database"}, "values": {"unscreened_plasma_energy_of_free_electrons_eV": 4.37, "least_unscreened_plasma_energy_over_polarisations_eV": 0.12, "polarisation_of_plasmon_and_onset": "across c", "lowest_plasmon_eV": 9.21, "interband_onset_eV": 0.42, "reflectance_percent": {"450 nm": 37, "550 nm": 41, "633 nm": 44, "650 nm": 44}, "permittivity_at_633_nm": {"ε1": 6.9, "ε2": 17}, "dip_in_reflectance": {"wavelength_nm": 450, "reflectance_percent": 37}, "interband_ε2": {"0.5 eV": 2.5, "0.75 eV": 7.2, "1 eV": 6.7, "1.25 eV": 6.3, "1.5 eV": 5.8, "2 eV": 16, "3 eV": 14, "5 eV": 3.0}, "colour_CIELAB": {"L*": 70, "a*": 0, "b*": 4, "C*": 4}, "sunlight_absorbed_by_an_opaque_piece_percent": 52, "daylight_through_a_10_nm_film_percent": 33, "width_of_hyperbolic_range_eV": 0.75, "absorption_of_a_small_sphere_in_water_um2_per_um3": {"400 to 700 nm": 15, "700 to 1350 nm": 8.1}, "mean_interband_ε2_from_800_to_2500_nm": 6.2}, "ground_state": {"method": "r²SCAN", "program": "dft", "energy_above_hull_meV_per_atom": 4, "magnetic_order": "none"}, "notes_on_the_results": {"notes": ["The free electrons' plasma energy is 4.37 eV (5.3 across c and 0.1 along c). The plasmon is given for light polarised across c, where the crystal conducts best. That polarisation's ε₁ first rises through zero at 1.55 eV, but with an ε₂ of 8.6 that is too damped to count as a plasmon. The lowest zero that is sharp, or has little loss, is the plasmon at 9.21 eV. By axis, the lowest plasmons are: none under 8 eV (a zero at 1.55 eV is too damped) across c and 4.84 eV (a zero at 3.50 eV is too damped) along c.", "Up to 8 eV, the mean ε₂ of the transitions between bands has local peaks of 16 at 2.0 eV, 14 at 3.1 eV, 12 at 4.3 eV and 8.7 at 7.7 eV. For light polarised across c, the ε₂ of the transitions between bands first reaches 1 at 0.42 eV. A clear window, in which it stays under 1 just above the plasmon, is looked for only where the plasmon lies under 5 eV.", "At 633 nm, by axis, ε is 3.0 + 11i across c and 15 + 29i along c. Depending on the polarisation, it reflects 39% across c and 55% along c, a contrast of 16 points.", "Between 0.5 and 5 eV, a small sphere of it in water absorbs with its most prominent peak at 4.92 eV, where its cross-section for each volume is 122 μm² per μm³ and ε is −2.6 + 3.1i for the polarisation that absorbs most. The sphere's plasmon needs ε₁ near −3.5 and a small ε₂.", "From 0.3 eV, the lowest energy that is looked at, to 1.05 eV the crystal is hyperbolic: ε₁ is negative for one polarisation and positive for another, and in both larger in size than ε₂. The loss matters least at 0.44 eV, where ε is −118 + 33i across c and 15 + 0.02i along c. Its upper end is set by the negative ε₁, and just beyond it ε is −12 + 12i across c."]}, "run_times": {"this_property": ["r²SCAN single point with independent-particle optics (4 atoms, 1,372 k-points, 51 bands, k·p interpolation between the k-points): 26 s on 4 vCPUs (AMD EPYC)."]}}